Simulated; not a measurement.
{"step": "Ru(EtCp)* + H* → Ru* + EtCpH*", "abbreviations": {"EtCpH": "1-ethylcyclopentadiene, C7H10", "EtCp": "ethylcyclopentadienyl, C7H9"}, "face": "RuAl(110)", "about": "Part of a network of reactions for the thermal atomic layer deposition of RuAl on itself. The slab was cut from the crystal at rev-vdW-DF2's lattice (a = 2.993 Å), and is 6.3 Å thick, with its lowest 50% of atoms held and Al and Ru outermost. In rev-vdW-DF2 its surface energy is 42% above that of the lowest face that was tried, (100), at chemical potentials midway between those of the film's equilibria with its two neighbouring solids. In rev-vdW-DF2's tests of this slab with Cl, CO and an adatom, a finer k-mesh than the energies' moved an energy of adsorption by up to 0.007 eV (0.4%), a wider cell (where the site was the same) by 0.01 eV (0.6%), and more held layers by 0.05 eV (2.7%), where the percentages are of those energies' mean size. The clean slab has no moment in rev-vdW-DF2, but r²SCAN+rVV10 has a magnetic state that is 1 meV an atom lower, which isn't used.", "method": "Plane-wave PAW DFT in our DFT code. rev-vdW-DF2 made the structures and vibrations, from starts that learned potentials proposed, and r²SCAN+rVV10, optB88-vdW and RPBE are single points on those structures. optB88-vdW is close kin to rev-vdW-DF2, so their agreement shows little, and RPBE has no dispersion, so it binds large fragments too weakly. A star marks what is adsorbed. Each fragment is alone in its cell on a clean face, where a film that grows is crowded and rough. Energies are electronic, with no zero-point energy unless they say so. The slab is Al32Ru32, with its lowest 32 atoms held, in a cell of 1.01 nm² by 25 Å, with a dipole correction. Its k-mesh is 2×2 shifted for structures and 3×3 for energies, which are extrapolated from a Gaussian smearing of 0.2 eV. Each energy had a search for lower electronic states. rev-vdW-DF2's also tested for a magnet, and the other methods have spin only where it found one. Wavenumbers are with the slab held still, so by the reduced mass the stretch of a bond to one of its atoms is too low, by up to about half where that atom is much the lighter. Reactants and products are each at their lowest found, and apart, from runs that aren't among those timed here. Atoms count as bonded within 1.22 times the sum of their covalent radii plus 0.1 Å, and hollows of different stacking aren't told apart.", "search": "The learned potential PET-MAD began 64 scans, and refined the lowest. Another learned potential climbed from 32 copies of the lowest tops. DFT tried 2 of the lowest paths, and a lower one may exist. Moves between sites and conformers are taken to be faster than the step. One calculator jumped between all these structures, which is the likely cause of any warning on its trajectory's energy.", "known_errors": ["Against 15 barriers of small molecules on Ru, Rh, Ir and NiAl, derived from measurements (three are those of functionals that match molecular beams, one of them RPBE), the mean absolute error was 0.41 eV (46% of the mean size) in rev-vdW-DF2, 0.50 (55%) in r²SCAN+rVV10, 0.35 (39%) in optB88-vdW and 0.16 (18%) in RPBE. On average rev-vdW-DF2 put the 7 from the gas 0.56 eV (77%) too low, the 5 splittings on the surface 0.29 eV (31%) too low and the 3 recombinations 0.28 eV (22%) too high. In rev-vdW-DF2, 29 differences between them of over 0.2 eV (0.87 on average) were 58% off, and 86% had the right sign. So rev-vdW-DF2 missed our pass mark (0.2 eV and 25%, with differences under 50% off and 85% right in sign). RPBE met it. Trends between faces are barely tested. No measured case had a halogen, a precursor or a large ligand, or was on Mo or a silicide.", "In all 26 whole reactions that were checked against tabulated enthalpies (of metal halides, carbonyls and RuO₄), all four methods put the way from the gaseous precursor to the film too far uphill, by a mean 1.6 to 1.9 eV a molecule (47% to 57% of the mean size). Their spread doesn't show this error, and how it's shared among the steps is unknown.", "A random 162 steps were searched again on PET-MAD alone, about three times as hard and from another seed. In rev-vdW-DF2 its top was over 0.1 eV lower (about 14% of a typical barrier) in 24, and that much higher in 11. Only 10 of the lower ones were converged saddles that lead to the products, and those were at most 0.5 eV lower.", "As a test of the program alone, VASP made r²SCAN+rVV10 single points on the same structures for 1099 steps of smaller fragments without spin. Its barriers differed from our DFT code's by a mean 0.004 eV (0.6% of their mean size), and by at most 0.03."], "outcome": "The top is a saddle that was converged on DFT's forces, with a negative curvature along its mode. DFT relaxations from its two sides gave the structures before and after it. Those could stop at 0.05 eV/Å, so either may be a shelf and no true minimum. It's the highest point of a path of several stages, not all of which DFT followed.", "top_above_the_reactants_eV": {"rev-vdW-DF2": 2.12, "r²SCAN+rVV10": 2.32, "optB88-vdW": 2.23, "RPBE": 2.61, "range": "0.49 eV, 21% of their mean size (0.20 eV without RPBE)"}, "reaction_energy_eV": {"rev-vdW-DF2": 1.32, "r²SCAN+rVV10": 1.57, "optB88-vdW": 1.35, "RPBE": 1.72, "range": "0.40 eV, 27% of their mean size (0.25 eV without RPBE)", "signs": "agree"}, "rates": {"about": "By transition-state theory, at kT/h over the highest in free energy of the top and the two sides, with no tunnelling, diffusion or count of equivalent paths. Where two fragments meet, a constant is per site, and is to be multiplied by both coverages. The adsorbate's atoms vibrate harmonically on a rigid slab, with imaginary modes and those under 50 cm⁻¹ raised to that, which understates the entropy of what is loosely bound.", "°C": [200, 300, 400], "forward": {"rev-vdW-DF2_zero_point_change_to_the_top_eV": -0.08, "rev-vdW-DF2_prefactor_over_the_top_at_300_°C_per_s": "7.2e+11", "log10_rate_constant_per_s": {"rev-vdW-DF2": [-9.9, -6.1, -3.4], "r²SCAN+rVV10": [-12.0, -7.8, -4.8], "optB88-vdW": [-11.1, -7.0, -4.2], "RPBE": [-15.1, -10.4, -7.0], "range": [5.2, 4.3, 3.6], "range_without_RPBE": [2.1, 1.7, 1.4]}}, "backward": {"rev-vdW-DF2_zero_point_change_to_the_top_eV": -0.16, "rev-vdW-DF2_prefactor_over_the_top_at_300_°C_per_s": "4.2e+12", "log10_rate_constant_per_s": {"rev-vdW-DF2": [5.7, 7.0, 7.9], "r²SCAN+rVV10": [6.3, 7.5, 8.3], "optB88-vdW": [4.9, 6.3, 7.3], "RPBE": [4.8, 6.2, 7.2], "range": [1.5, 1.3, 1.1], "range_without_RPBE": [1.4, 1.2, 1.0]}}}, "in_rev-vdW-DF2": {"apart": {"Ru(EtCp)*": "Ru to 2 Al and 2 Ru", "H*": "H to 2 Ru", "Ru*": "Ru to 2 Al and 2 Ru", "EtCpH*": "C to 1 Ru (×4)"}, "along_the_path": {"before": {"eV_against_the_top_on_the_structures_mesh": -1.28, "parting_Ru1–C16_Å": 2.05, "forming_C16–H18_Å": 3.25, "bonded": "Ru to 1 Al and 2 Ru; C to 1 Ru (×4); C to 1 Al; H to 1 Ru"}, "top": {"eV_against_the_top_on_the_structures_mesh": 0.0, "parting_Ru1–C16_Å": 2.29, "forming_C16–H18_Å": 1.41, "bonded": "Ru to 2 Al and 2 Ru; C to 1 Ru (×4)"}, "after": {"eV_against_the_top_on_the_structures_mesh": -0.7, "parting_Ru1–C16_Å": 3.37, "forming_C16–H18_Å": 1.12, "bonded": "Ru to 2 Al and 2 Ru; C to 1 Ru (×3); C to 1 Al and 1 Ru"}}, "at_the_top": {"bonds_to_the_slab_Å": {"Ru1–Ru(s)": [2.4, 2.43], "Ru1–Al(s)": [2.51, 3.09], "C9–Ru(s)": [2.3], "C10–Ru(s)": [2.19], "C12–Ru(s)": [2.26], "C14–Ru(s)": [2.21]}, "own_bonds_Å": {"C2–C6": 1.52, "C6–C9": 1.53, "C9–C10": 1.44, "C10–C12": 1.48, "C12–C14": 1.43, "Ru1–C16": 2.29, "C9–C16": 1.56, "C14–C16": 1.54, "Ru1–H18": 1.63}, "bader_charge_e": -0.93, "bader_charges_e": {"Ru1": -0.31, "C2": 0.02, "C6": 0.05, "C9": -0.13, "C10": -0.14, "C12": -0.16, "C14": -0.14, "C16": -0.17}, "work_function_eV": {"clean": 4.91, "with_it": 3.96}, "d_band_centre_of_the_bonded_atoms_when_clean_eV": -0.83, "largest_move_of_a_slab_atom_Å": 0.2, "wavenumbers_cm-1": "729i 73 100 105 129 136 170 191 229 236 272 319 343 403 437 445 548 589 676 710 747 759 793 814 865 908 946 949 997 1019 1039 1044 1074 1144 1182 1238 1268 1301 1311 1322 1358 1373 1419 1427 1911 2708 2832 2856 2874 2969 3016 3051 3059 3069", "structure_Å": "Ru1 0.00 0.00 1.74; C2 -4.67 -0.91 3.16; H3 -5.35 -0.14 3.56; H4 -4.75 -1.80 3.80; H5 -5.07 -1.20 2.16; C6 -3.23 -0.44 3.07; H7 -2.88 -0.24 4.11; H8 -2.59 -1.27 2.70; C9 -2.95 0.83 2.26; C10 -3.89 1.92 2.19; H11 -4.88 1.87 2.66; C12 -3.16 3.21 2.16; H13 -3.63 4.11 2.57; C14 -1.76 2.96 2.25; H15 -1.08 3.66 2.74; C16 -1.56 1.46 2.56; H17 -1.32 1.32 3.63; H18 -0.30 1.59 1.94; Al(s) -1.38 1.05 -0.07; Al(s) 2.19 -1.42 0.08; Ru(s) -0.45 -1.52 -0.05; Ru(s) 1.34 1.06 0.02; Ru(s) -3.89 1.05 0.17; Ru(s) -2.17 3.49 0.15"}}, "run_times": ["a search for a fragment's poses with the learned potential PET-MAD (81 atoms): 490 s on 16 vCPUs (AMD EPYC).", "a search for a step's saddles with the learned potential PET-MAD (82 atoms): 2,577 s on 16 vCPUs (AMD EPYC).", "rev-vdW-DF2 search for a saddle and its ends in our DFT code, with the learned potential PET-MAD choosing the steps (82 atoms): 9,349 s on 16 vCPUs (Intel Xeon).", "rev-vdW-DF2 relaxation of a slab in our DFT code (64 atoms): 22 s on 16 vCPUs (AMD EPYC).", "rev-vdW-DF2 single point on a slab in our DFT code, with a search for lower electronic states, 3 runs (64 to 82 atoms): 15 to 615 s each on 16 vCPUs (AMD EPYC, Intel Xeon).", "r²SCAN+rVV10 single point on a slab in our DFT code, with a search for lower electronic states, 2 runs (64 to 82 atoms): 123 to 202 s each on 16 vCPUs (AMD EPYC, Intel Xeon).", "optB88-vdW single point on a slab in our DFT code, with a search for lower electronic states, 2 runs (64 to 82 atoms): 29 to 40 s each on 16 vCPUs (AMD EPYC).", "RPBE single point on a slab in our DFT code, with a search for lower electronic states, 2 runs (64 to 82 atoms): 24 to 25 s each on 16 vCPUs (AMD EPYC).", "searches for saddles and their ends with a learned potential, and not DFT (82 atoms): 31 s on one shared H100.", "rev-vdW-DF2 force constants of an adsorbate by finite differences in our DFT code, 3 runs (82 atoms): 389 to 582 s each on 16 vCPUs (AMD EPYC, Intel Xeon)."]}